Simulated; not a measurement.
{"formula": "C18H13N3", "space_group": "P-1", "property": "refractive index and optical absorption", "method": {"name": "r²SCAN+rVV10 by independent particles, moved to HSE06's gap, without excitons, local fields, phonons or spin–orbit coupling", "program": "dft", "known_error": "In our tests on three crystals of molecules or rare-gas atoms the refractive index was 6 to 9% too high, partly because their relaxed cells are denser than the measured ones."}, "notes": ["Local fields, which are strong in a molecule or a molecular ion, would lower the index most along its bonds, and can halve the birefringence.", "The onsets rest on HSE06's gap, which is too narrow in such crystals, and leave out excitons, which lower a real edge and so take back much of that error, or reverse it. In our two tests, that gap lay 0.3 and 0.4 eV above the measured edge of absorption.", "Coordinates of k are in the reciprocal axes of the conventional cell.", "The remaining notes are on the crystal's structure and ground state.", "In a crystal of molecules, the gap in r²SCAN+rVV10 was typically 35 to 45% narrower than by G₀W₀ in our tests."], "structure": {"cell": {"a": 7.206, "b": 8.537, "c": 10.785, "alpha": 77.09, "beta": 89.44, "gamma": 89.04}, "sites": [["C", "2i", 0.0134, 0.4325, 0.1791], ["C", "2i", 0.0218, 0.2887, 0.1381], ["C", "2i", 0.0687, 0.5644, 0.7039], ["C", "2i", 0.1176, 0.8471, 0.6834], ["C", "2i", 0.1363, 0.7085, 0.6343], ["C", "2i", 0.1925, 0.9832, 0.5888], ["C", "2i", 0.1968, 0.796, 0.2232], ["C", "2i", 0.2183, 0.7519, 0.5055], ["C", "2i", 0.2506, 0.9274, 0.4807], ["C", "2i", 0.2484, 0.8319, 0.0959], ["C", "2i", 0.2791, 0.2373, 0.5027], ["C", "2i", 0.3055, 0.6895, 0.3122], ["C", "2i", 0.3326, 0.0358, 0.3811], ["C", "2i", 0.346, 0.1938, 0.3935], ["C", "2i", 0.4073, 0.7632, 0.0533], ["C", "2i", 0.4612, 0.6154, 0.2701], ["C", "2i", 0.4621, 0.8035, 0.9156], ["C", "2i", 0.488, 0.3458, 0.8573], ["H", "2i", 0.0738, 0.5398, 0.1209], ["H", "2i", 0.084, 0.286, 0.0464], ["H", "2i", 0.076, 0.455, 0.6685], ["H", "2i", 0.0724, 0.8498, 0.2542], ["H", "2i", 0.1642, 0.9158, 0.0277], ["H", "2i", 0.2842, 0.3621, 0.5098], ["H", "2i", 0.3829, 1.0003, 0.2966], ["H", "2i", 0.3638, 0.4008, 0.888], ["H", "2i", 0.4169, 0.7103, 0.8677], ["H", "2i", 0.4053, 0.2848, 0.3178], ["H", "2i", 0.3875, 0.1877, 0.0958], ["H", "2i", 0.4557, 0.468, 0.6609], ["H", "2i", 0.3984, 0.9169, 0.8664], ["N", "2i", 0.0419, 0.8518, 0.7952], ["N", "2i", 0.2042, 0.1335, 0.6019], ["N", "2i", 0.2534, 0.6465, 0.4402]], "relaxed_in": "r²SCAN+rVV10", "starting_structure": "a measured one from the Crystallography Open Database"}, "values": {"refractive_index_at_long_wavelengths": 1.92, "electronic_permittivity": 3.69, "refractive_index_at_589_nm": 2.04, "refractive_index_at_589_nm_by_polarisation": {"at 21° from a": 1.65, "nearly perpendicular to the ac plane": 2.05, "at 21° from c": 2.37}, "birefringence_at_long_wavelengths": 0.539, "birefringence_at_589_nm": 0.715, "abbe_number": 6.5, "onset_of_direct_absorption_at_1_per_μm_eV": 2.82, "onset_above_band_gap_eV": 0.02, "onset_of_direct_absorption_at_10_per_μm_eV": 2.87, "direct_absorption_at_589_nm_per_μm": 0, "efficiency_of_an_ideal_solar_cell_0.5_μm_thick_by_direct_absorption_percent": 5.7}, "ground_state": {"method": "r²SCAN+rVV10", "program": "dft", "energy_above_hull_meV_per_atom": 213, "magnetic_order": "none"}, "notes_on_the_results": {"notes": ["Every transition is moved up by 0.80 eV, which makes the least direct gap 2.82 eV, as in HSE06. That is also its band gap, to within 0.02 eV.", "The transition across r²SCAN+rVV10's least direct gap, at a point near k = (0.22, 0.47, −0.09), is weak: its Kane energy 2|p|²/m is 0.30 eV, as a mean over polarisations. The first transition at that point whose mean Kane energy is 1 eV or more lies 1.52 eV higher. But absorption is strong just above that gap, so the transition across the least direct gap doesn't describe the edge.", "Some polarisation reaches 1 per μm at 2.82 eV, and at 3.74 eV all of them do, a spread of 0.92 eV. The first polarisation lies at 17° from c and the last at 45° from c, 57° apart. In between, the strongest absorption falls back to 0.00 per μm, at 3.32 eV.", "Up to 10 eV, the mean ε₂, smoothed by 0.1 eV, has 5 peaks, of which the lowest in energy and the most prominent are 2.7 at 3.0 eV, 5.8 at 4.7 eV, 4.2 at 5.4 eV and 3.4 at 6.3 eV.", "Sunlight (AM1.5G) offers 3.1 mA/cm² above the band gap of 2.80 eV, of which a film 500 nm thick on a mirror, with no reflection at its front, absorbs 2.5. With only the radiative loss of a perfect absorber with that gap, a film's efficiency would be 5.7%.", "The remaining notes are on the crystal's structure and ground state.", "Its volume ends 8% smaller than in the measured structure from which it began. The calculation leaves out thermal and zero-point expansion."]}, "run_times": {"this_property": ["HSE06 single point with band energies (68 atoms, 18 k-points, bands at 8 k-points): 70 s on 32 vCPUs (Intel Xeon).", "r²SCAN+rVV10 single point with independent-particle optics (68 atoms, 32 k-points, 16-point k-mesh for the optics, 260 bands, k·p interpolation between the k-points): 92 s on 16 vCPUs (Intel Xeon).", "r²SCAN+rVV10 single point with independent-particle optics (68 atoms, 32 k-points, 1 k-point for the optics, 87 empty bands): 44 s on 16 vCPUs (Intel Xeon).", "Together these used 74 vCPU-minutes."]}}